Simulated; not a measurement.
{"formula": "CdSb", "space_group": "Pbca", "property": "relaxed structure and ground state", "method": {"name": "HSEsol", "program": "dft", "in_general": "The crystal is relaxed with density functional theory in a plane-wave PAW code, using HSEsol, a hybrid of PBEsol with a quarter of exact exchange at short range, with spin. DFT starts from a learned potential's guess (PET-MAD or PET-OMat) where that lies near the starting structure, and from the starting structure too where the guess goes far. A few collinear magnetic orders are tried wherever a moment survives, and the relaxation keeps the starting symmetry unless such an order lowers it. All this is at 0 K, for perfectly ordered crystals, without zero-point energy, spin–orbit coupling, a Hubbard U or long-range dispersion forces. Here r²SCAN relaxes each crystal first and searches its magnetic orders. HSEsol then relaxes it again on a coarser k-mesh, and its energy is corrected to the usual mesh by the change that r²SCAN shows between the two. In HSE06, where we tested it, that leaves an error of about 2 meV per atom in an insulator, and up to 20 in a metal. Where both functionals give a crystal no moments and a gap of over 0.15 eV, and r²SCAN shows that the coarser mesh displaces its structure, that is corrected in the same way.", "caveats": ["HSEsol keeps HSE06's screening length, which HSE06's authors chose partly by its agreement with 13 solids' measured band gaps, and this crystal may have been among them."]}, "structure": {"cell": {"a": 6.415, "b": 8.233, "c": 8.551}, "sites": [["Cd", "8c", 0.0445, 0.1191, 0.1334], ["Sb", "8c", 0.1388, 0.5743, 0.8966]], "relaxed_in": "HSEsol", "starting_structure": "a measured one from the Crystallography Open Database", "before_relaxation": {"space_group": "Pbca", "cell": {"a": 6.471, "b": 8.253, "c": 8.526}, "sites": [["Cd", "8c", 0.044, 0.119, 0.128], ["Sb", "8c", 0.136, 0.572, 0.892]]}}, "values": {"volume_Å3_per_atom": 28.22, "density_g_per_cm3": 6.89, "formation_energy_eV_per_atom": -0.08, "band_gap_eV": 0.5, "least_direct_gap_eV": 0.81, "magnetic_order": "none"}, "measured": ["Measured at an unlisted temperature: a = 6.471 Å, b = 8.253 Å and c = 8.526 Å (Wyckoff, Crystal Structures, volume 1, 1963; COD 9008881). The relaxed volume is 0.8% smaller. In the measured cell, the relaxed fractional coordinates put every atom within 0.05 Å of its measured place."], "notes_on_the_results": {"notes": ["Relaxed CdSb: space group Pbca, 16 atoms in the primitive cell, 28.22 Å³ per atom, 6.89 g/cm³", "Neighbours: Cd has 4 Sb at 2.80 to 3.06 Å and 1 Cd at 3.06 Å. Sb has 1 Sb at 2.79 Å and 4 Cd at 2.80 to 3.06 Å.", "Formation energy: −0.080 eV per atom, from hcp Cd (space group P6_3/mmc) and rhombohedral Sb (space group R-3m).", "Magnetism: no moments.", "r²SCAN had relaxed the crystal to 29.41 Å³ per atom.", "Band gap (HSEsol): 0.50 eV, indirect, from a point near k = (0.44, 0, 0) to a point near k = (0.28, 0.23, 0.13). At their nearest, the two edges' k-points lie 0.26 Å⁻¹ apart. The least direct gap is 0.81 eV, at a point near k = (0.47, 0, 0). On this structure r²SCAN's gap is 0.38 eV, and its least direct gap is 0.64 eV. Here k is in the reciprocal axes of the conventional cell."]}, "run_times": {"this_calculation": ["r²SCAN single point, 6 runs (16 atoms): from 10 s (16 k-points) to 81 s (96 k-points) on 4 vCPUs, summing to 4.1 min.", "r²SCAN single point (16 atoms, 128 k-points): 14 s on 16 vCPUs (Intel Xeon).", "r²SCAN relaxation, 2 runs (16 atoms): 97 s (54 k-points, 5 steps) and 1.8 min (128 k-points, 6 steps) on 16 vCPUs (Intel Xeon).", "r²SCAN relaxation (16 atoms, 16 k-points, 5 steps): 66 s on 4 vCPUs (Intel Xeon).", "HSEsol relaxation (16 atoms, 16 k-points, 6 steps): 22 min on 16 vCPUs (Intel Xeon).", "HSEsol single point (16 atoms, 16 k-points): 2.1 min on 16 vCPUs (Intel Xeon).", "r²SCAN single point with band energies, 3 runs (16 atoms, 54 k-points): from 8 s (bands at 34 k-points) to 19 s (bands at 39 k-points) on 16 vCPUs, summing to 46 s.", "r²SCAN single point with band energies, 2 runs (16 atoms, 54 k-points): 49 s (bands at 7 k-points) and 54 s (bands at 11 k-points) on 4 vCPUs.", "HSEsol single point with band energies (16 atoms, 54 k-points, bands at 6 k-points): 2.3 min on 32 vCPUs (AMD EPYC).", "Together these used 9.4 vCPU-hours."]}}